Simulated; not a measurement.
{"formula": "SrSi2O5", "space_group": "Cmce", "property": "surface energy and band edges", "of": {"face": "(0 0 1)", "termination": "Sr, with 2 O at 0.13 Å beneath it as cut"}, "method": {"name": "r²SCAN on a slab, with HSE06 for the band edges that are marked so", "program": "dft", "known_error": "In our tests on ten faces, ionisation energies were on average 0.4 eV off in HSE06 and 0.8 in r²SCAN, and up to 1.1 and 1.7 too low (MgO), and seven faces' affinities 0.3 and 0.4 eV off on average, and up to 0.9 and 1.2; the surface energy is untested."}, "notes": ["Those differ slightly, which adds to the error of any difference between the runs, and can by itself fail a check.", "The cut breaks 24.6 Sr–O (2.78 to 3.00 Å) bonds per nm², for the two new faces together.", "The slab is bare and stoichiometric. A learned potential (PET-OMat) chose its cut and starting positions, from which r²SCAN relaxed it, with its middle held. A reconstruction may have been missed.", "The remaining notes are on the crystal's structure and ground state.", "The gap in r²SCAN is typically 20 to 30% too narrow, by our tests."], "caution": "The crystal's structure or ground state is in some doubt; see the notes after the results.", "values": {"surface_energy_J_per_m2": 0.41, "ionisation_energy_eV": 5.05, "electron_affinity_eV": -0.14, "ionisation_energy_hse06_eV": 5.85, "electron_affinity_hse06_eV": -0.38, "tensile_surface_stress_averaged_over_directions_N_per_m": 0.0, "outer_atoms_move_out_from_slab_middle_A": {"Sr": -0.19}}, "structure": {"cell": {"a": 5.242, "b": 9.29, "c": 13.467}, "sites": [["Sr", "8f", 0, 0.1591, 0.0836], ["Si", "8f", 0, 0.008, 0.6381], ["Si", "8f", 0, 0.1764, 0.8172], ["O", "8e", 0.25, 0.2515, 0.25], ["O", "8f", 0, 0.0144, 0.7569], ["O", "8f", 0, 0.1626, 0.3977], ["O", "16g", 0.2455, 0.0924, 0.9066]], "relaxed_in": "r²SCAN", "starting_structure": "a measured one from the Crystallography Open Database", "slab": {"atoms": 64, "thickness_A": 26.9, "surface_cell": {"a": 5.24, "b": 5.33, "gamma": 60.6}}}, "ground_state": {"method": "r²SCAN", "program": "dft", "energy_above_hull_meV_per_atom": 117, "magnetic_order": "none"}, "notes_on_the_results": {"notes": ["The slab's lowest empty level lies 0.5 eV below the crystal's conduction band. It isn't counted as a state of the face, since it is bound by under 0.7 eV, if at all, and so probably spreads into the vacuum.", "The remaining notes are on the crystal's structure and ground state.", "Learned potentials relaxed some other structures of this formula and put them higher, and DFT didn't calculate them, so one may still be lower."]}, "run_times": {"this_property": ["The learned potential PET-OMat, first guess at the structure, which DFT may not use (32 atoms): 12 s on 4 vCPUs (AMD EPYC).", "The learned potential PET-OMat, screening and relaxations of candidate slabs, 4 runs: from 4.1 min (at most 128 atoms, 1 face) to 13 min (at most 128 atoms, 12 faces) on 16 vCPUs (AMD EPYC), summing to 28 min.", "r²SCAN relaxation in a fixed cell, 6 runs (cell with vacuum): from 12 s (32 atoms, 16 k-points, 10 steps) to 1.8 min (160 atoms, 6 k-points, 8 steps) on 16 vCPUs (AMD EPYC), summing to 4.5 min.", "r²SCAN single point, 5 runs (32 atoms): from 8 s (9 k-points, cell with vacuum) to 17 s (56 k-points) on 4 vCPUs (AMD EPYC), summing to 64 s.", "r²SCAN single point, 7 runs (cell with vacuum): from 14 s (96 atoms, 3 k-points) to 89 s (160 atoms, 8 k-points) on 16 vCPUs (AMD EPYC), summing to 4.6 min.", "r²SCAN single point with band energies, 3 runs (cell with vacuum): from 38 s (64 atoms, 16 k-points, bands at 24 k-points) to 3.0 min (160 atoms, 8 k-points, bands at 22 k-points) on 16 vCPUs (AMD EPYC), summing to 6.2 min.", "r²SCAN single point with band energies, 2 runs (32 atoms, bands at 1 k-point): 9 s (24 k-points) and 10 s (32 k-points) on 4 vCPUs (AMD EPYC).", "HSE06 single point (32 atoms, 24 k-points): 17 s on 16 vCPUs (AMD EPYC).", "HSE06 single point, 3 runs (cell with vacuum): from 63 s (32 atoms, 9 k-points) to 42 min (96 atoms, 3 k-points) on 16 vCPUs (AMD EPYC), summing to 77 min.", "Together these used 32 vCPU-hours.", "These runs were for 3 cuts of its faces together."]}}